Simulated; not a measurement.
{"formula": "LiMgAuSn", "space_group": "F-43m", "property": "relaxed structure and formation energy", "method": {"name": "r²SCAN", "program": "our DFT code", "known_error": "On alloys and other crystals with few anions or none in our tests, it missed measured formation enthalpies by 0.05 eV per atom and volumes by 1.5% on average. Its competing phases and elements may have used one too. Put on one zero, their energies agreed within 0.13 meV per atom in nine of ten, but about one magnetic run in fifty ended in another state."}, "notes": ["A learned potential took the relaxation's first steps, and DFT finished it. No distortion of lower symmetry was looked for, except any that an order of spins or orbitals brings, so the crystal may be unstable against one.", "The values with spin–orbit coupling rest on a further run, with no atom moved. All the others leave it out. In our tests on six compounds, our DFT code and VASP differed by 0.01 eV per atom on average in the coupling's effect on the formation energy.", "The hull is built from a list of measured and predicted phases of these elements, in the same method. Most of those were relaxed by a learned potential and then loosely by DFT, which in a few left the potential's cell as it was.", "In our tests the cohesive energies of 22 transition metals missed by 0.4 eV per atom on average, and a compound carries its elements' errors in proportion.", "The states at the Fermi level are averaged over about 0.1 eV.", "The formation energy is relative to bcc Li, hcp Mg, fcc Au and grey Sn.", "Our list of phases has no other structure of this formula, so none was compared.", "r²SCAN puts grey tin, the reference for Sn, about 0.1 eV per atom too far below white tin, the metal (against the real difference in Mehl et al., arXiv:2010.07168). So a metal's formation energy can be about 0.1 eV too high for each Sn atom, as our fit to measured intermetallics also finds, with a wide scatter. That changes its energy above the hull only where elemental Sn is a competing phase."], "values": {"formation_energy_eV_per_atom": -0.42, "energy_above_hull_meV_per_atom": 72, "cohesive_energy_eV_per_atom": 2.91, "band_gap_eV": 0.0, "states_at_fermi_level_per_eV_per_atom": 0.13, "unenhanced_sommerfeld_coefficient_mJ_per_K2_per_mol_of_atoms": 0.31, "density_g_per_cm3": 7.92, "volume_Å3_per_atom": 18.18, "magnetic_order": "none", "formation_energy_with_spin_orbit_eV_per_atom": -0.433, "band_gap_with_spin_orbit_eV": 0.0, "states_at_fermi_level_with_spin_orbit_per_eV_per_atom": 0.13, "dimensions_of_bonding": 3, "is_polar": false, "nearest_neighbours_Å": {"Li–Mg": 2.87, "Li–Sn": 2.87, "Mg–Au": 2.87}, "neighbours": {"Li": "4 Mg at 2.87 Å, 4 Sn at 2.87 Å and 6 Au at 3.31 Å", "Mg": "4 Au at 2.87 Å, 4 Li at 2.87 Å and 6 Sn at 3.31 Å", "Au": "4 Mg at 2.87 Å, 4 Sn at 2.87 Å and 6 Li at 3.31 Å", "Sn": "4 Li at 2.87 Å, 4 Au at 2.87 Å and 6 Mg at 3.31 Å"}, "lowest_mixture_of_other_formulas": [{"formula": "MgAuSn", "space_group": "F-43m", "share_of_atoms": 0.393, "formation_energy_eV_per_atom": -0.473, "structure_is_from": "the Materials Project"}, {"formula": "Li2AuSn", "space_group": "F-43m", "share_of_atoms": 0.279, "formation_energy_eV_per_atom": -0.548, "structure_is_from": "the Materials Project"}, {"formula": "Li9Mg3Sn4", "space_group": "P-42m", "share_of_atoms": 0.197, "formation_energy_eV_per_atom": -0.419, "structure_is_from": "our own calculations"}, {"formula": "Mg5Au3", "space_group": "I4/mcm", "share_of_atoms": 0.131, "formation_energy_eV_per_atom": -0.542, "structure_is_from": "Alexandria"}], "energy_above_that_mixture_meV_per_atom": 72}, "measured": ["Measured: volume 16.89 Å³/atom (diffraction)."], "structure": {"cell": {"a": 6.626}, "sites": [["Li", "4a", 0, 0, 0], ["Mg", "4c", 0.25, 0.25, 0.25], ["Au", "4b", 0.5, 0.5, 0.5], ["Sn", "4d", 0.75, 0.75, 0.75]], "relaxed_in": "r²SCAN", "before_relaxation": {"source": "a calculated one from the Materials Project", "space_group": "F-43m", "cell": {"a": 6.712}, "sites": [["Li", "4a", 0, 0, 0], ["Mg", "4c", 0.25, 0.25, 0.25], ["Au", "4b", 0.5, 0.5, 0.5], ["Sn", "4d", 0.75, 0.75, 0.75]]}}, "notes_on_the_results": {"notes": ["The relaxed crystal is itself among the listed phases, one from the Materials Project, and the Materials Project or the COD lists a sample in its space group.", "No moments survive from a start with parallel spins.", "Its electrons could fill whole bands, but these overlap the next by at least 1.46 eV."]}, "run_times": {"relaxation_and_ground_state": ["Our DFT code, r²SCAN single point, 3 runs (4 atoms): from 7 s (5×5×5 k-mesh, spin-polarised) to 9 s (432 k-points, spin-polarised, light settings) on 4 vCPUs (AMD EPYC), summing to 23 s.", "Our DFT code, r²SCAN relaxation, 2 runs (4 atoms, 4 steps): 8 s (8×8×8 k-mesh) and 20 s (14×14×14 k-mesh) on 4 vCPUs (AMD EPYC).", "Our DFT code, r²SCAN single point with band energies (4 atoms, 9×9×9 k-mesh, bands at 108 k-points): 13 s on 4 vCPUs (AMD EPYC).", "Our DFT code, r²SCAN single point with density of states (4 atoms, 12×12×12 k-mesh): 14 s on 4 vCPUs (AMD EPYC).", "Our DFT code, r²SCAN+SOC single point with density of states (4 atoms, 12×12×12 k-mesh): 13 s on 16 vCPUs (AMD EPYC).", "Together these used 8.7 vCPU-minutes."]}}